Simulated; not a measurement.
{"film": "amorphous In–Ga oxide (In:Ga = 3:1)", "defect": "an oxygen vacancy", "method": "Plane-wave PAW DFT in VASP 6.6.1, with the potentials In_d, Ga_d_GW, Zn, O and H, at 450 eV, in a periodic amorphous cell of about 72 metal atoms, made self-consistent at the one k-point (¼, ¼, ¼). Each run begins with a rough one in PBEsol, which in a charged cell gives a BRMIX warning, as it starts from neutral atoms. Every run is a single point at a structure that r²SCAN relaxed in our DFT code, in a cell that a learned potential had quenched. A defect's structure is a minimum from a search about one site. It needn't be the lowest there, nor its charge the stable one. The cell has one defect for about 100 O, and a uniform background cancels any charge. Its O are matched to the perfect film's by the least movement, which also names any vacant site, and a distance from the defect is from the nearest of that site and its H. r²SCAN and LAK are meta-GGAs, and HSE06 is a screened hybrid. A hyperfine coupling, as ESR or ENDOR sees it, is between the cell's one unpaired electron and a nucleus, with the atoms at rest, scalar relativity and no spin–orbit coupling. It has an isotropic (Fermi contact) part and a dipolar one, and its principal values include both. The core's polarisation is included for O, and left out for the metals. The nuclear g-factors are 5.586 for ¹H, −0.758 for ¹⁷O, 1.231 for ¹¹⁵In, 1.344 for ⁶⁹Ga and 0.350 for ⁶⁷Zn, from PySCF's table. An atom's spin is that within its own sphere, so the atoms' spins add up to less than one, and H's small sphere holds only about 37% of a neutral H atom's. The spread is the share of the atoms over which the spin lies, by the participation ratio of their spins' sizes. The pattern's standard deviation is that in field of all the ESR lines together, resolved splittings included, from the couplings of all the cell's In, Ga and H, taken as those isotopes, over all directions, at a g of 2 and in a much greater field. It isn't one line's width, and where one nucleus gives most of it, ESR may see separate lines. In, Ga and Zn count as bonded to O within 2.65, 2.35 and 2.5 Å, and to H within 2.45, 2.2 and 2.25, and H to O within 1.3.", "film's_making": "The film is modelled by 8 cubic, periodic and stoichiometric cells of 180 atoms, with no surface and no hydrogen of their own. A learned potential cooled each from a melt, at 10 K/ps from 1,900 to 700 K, at no pressure. r²SCAN relaxed the cells to zero pressure, though a cube keeps a shear stress of about 1 GPa, and aged them: it put a vacancy (neutral, and +2) or a proton at each O, or a hydride beside each metal atom, relaxed, undid that and relaxed again, and kept any form that was over 0.04 eV lower with no O–O or metal–metal bond. A wider search can still find lower ones. A sputtered or ALD film isn't made so, and its structure may differ.", "known_errors": "Such a form is almost never the stable one, and many sites have none. Of about 2,100, 99% lay over the mean of the two neighbouring charges in HSE06, and a neutral H atom by 1.7 to 3.2 eV. In eight small radicals in r²SCAN, each element's largest principal values were on average within 3% of those of PySCF with all electrons. In another, whose spin lies in a p orbital of O, r²SCAN's isotropic part there was 50% too large, and HSE06's 4%. At a Zn with spin in its d shell, the core's term that is left out can exceed the isotropic coupling. In six defects' cells in r²SCAN, four k-points moved the largest isotropic coupling by at most 3%, though in three the gap closed, so a larger cell, which wasn't tried, might not hold the electron so. LAK's and HSE06's values are at r²SCAN's structure, and would differ at their own. No second code has repeated a film.", "lab_check": "Against the largest principal values at ten nuclei, of interstitial Zn in ZnSe, H in CaF₂, muonium in MgO and the radicals ZnH, GaO and InO, HSE06's median miss was 5%, with eight within 30%, which passes our bars of 15% and three quarters. r²SCAN's was 5%, and LAK's 6%. But the only Ga and In among them, in GaO and InO, were 46 and 68% too small in HSE06, 30 and 44% in r²SCAN, and 10 and 12% in LAK. We found no measured coupling of a vacancy, or in a film.", "series": "Hyperfine couplings: oxygen vacancies in amorphous In–Ga oxide (In:Ga = 3:1)", "cell": {"name": "cell 2, site 74", "atoms_with_no_defect": "In54 Ga18 O108", "side_Å": 13.36, "film's_density_g/cm³": 6.51}, "charge": "+1", "metals_about_the_vacant_site_in_the_perfect_film": "In4", "atoms_within_4_Å_of_the_defect_or_described_below,_by_their_numbers_in_this_cell,_xyz_in_Å": "the vacant site: 0.00 0.00 0.00; In 11: 0.64 0.58 1.77; In 39: 1.06 0.32 -2.01; In 21: -2.01 1.19 -1.05; O 121: -0.93 0.33 -2.64; O 101: 1.77 -1.22 2.01; O 74: 2.62 -0.86 -1.23; O 156: 2.72 1.06 1.16; O 178: -2.74 1.48 0.91; O 89: -0.96 -2.57 1.80; O 131: 0.02 2.46 2.24; O 164: 1.54 2.34 -1.88; O 161: -1.03 3.15 -0.74; In 7: 1.00 -3.00 1.31; O 124: -0.36 -0.29 3.55; In 29: -1.66 3.29 1.28; Ga 69: -1.66 -1.58 3.18; O 134: -3.77 0.02 -1.13; In 46: 1.11 4.29 2.56", "about_this_form": ["In r²SCAN this form's highest filled level lies over the conduction edge or within 0.6 eV of it, so in a larger cell the band may take its electrons."], "electrons": "one more than O²⁻, OH⁻, H⁻ and H₂ need", "spin's_spread": {"r²SCAN": 0.062, "LAK": 0.056, "HSE06": 0.05}, "atom_with_the_most_spin_in_its_sphere": {"r²SCAN": "In 11", "LAK": "In 11", "HSE06": "In 11"}, "nuclei,_which_are_any_H_and_the_atoms_with_the_most_spin_or_contact_density": [{"nucleus": "¹¹⁵In of atom 11", "neighbours": "O at 2.04, 2.14, 2.22 and 2.23 Å; nearest metal Ga at 3.17 Å", "from_the_defect_Å": 1.97, "in_the_perfect_film": "O at 2.02, 2.16, 2.19, 2.20 and 2.22 Å; nearest metal Ga at 3.04 Å", "moved_from_there_Å": 0.28, "spin_in_s,_p_and_d": {"r²SCAN": "0.067 0.059 0.009", "LAK": "0.070 0.066 0.008", "HSE06": "0.077 0.060 0.010"}, "isotropic_coupling_MHz": {"r²SCAN": 2037, "LAK": 1999, "HSE06": 2165}, "principal_values_MHz": {"r²SCAN": [1972, 1976, 2165], "LAK": [1928, 1930, 2139], "HSE06": [2095, 2097, 2301]}}, {"nucleus": "¹⁷O of atom 131", "neighbours_(and_how_many_O_each_metal_has)": "In at 2.04 Å (4 O), In at 2.11 Å (6 O), In at 2.15 Å (5 O)", "from_the_defect_Å": 3.33, "in_the_perfect_film": "In at 2.02 Å (5 O), In at 2.11 Å (6 O), In at 2.11 Å (5 O)", "moved_from_there_Å": 0.24, "spin_in_s,_p_and_d": {"r²SCAN": "0.004 0.049 0.000", "LAK": "0.004 0.052 0.000", "HSE06": "0.005 0.049 0.000"}, "isotropic_coupling_MHz": {"r²SCAN": -36.1, "LAK": -37.0, "HSE06": -37.2}, "principal_values_MHz": {"r²SCAN": [-26.3, -26.7, -55.3], "LAK": [-27.5, -27.6, -55.9], "HSE06": [-27.1, -27.7, -56.8]}}, {"nucleus": "¹⁷O of atom 121", "neighbours_(and_how_many_O_each_metal_has)": "In at 2.09 Å (4 O), In at 2.10 Å (5 O), In at 2.27 Å (6 O), In at 2.52 Å (6 O)", "from_the_defect_Å": 2.82, "in_the_perfect_film": "In at 2.11 Å (5 O), In at 2.12 Å (6 O), In at 2.21 Å (6 O), In at 2.45 Å (6 O)", "moved_from_there_Å": 0.08, "spin_in_s,_p_and_d": {"r²SCAN": "0.006 0.041 0.000", "LAK": "0.006 0.048 0.000", "HSE06": "0.006 0.040 0.000"}, "isotropic_coupling_MHz": {"r²SCAN": -52.6, "LAK": -53.2, "HSE06": -53.8}, "principal_values_MHz": {"r²SCAN": [-43.8, -44.7, -69.4], "LAK": [-44.5, -44.7, -70.3], "HSE06": [-44.7, -45.8, -71.0]}}, {"nucleus": "¹¹⁵In of atom 39", "neighbours": "O at 2.06, 2.09, 2.09 and 2.10 Å; nearest metal Ga at 3.18 Å", "from_the_defect_Å": 2.3, "in_the_perfect_film": "O at 2.08, 2.10, 2.11, 2.15 and 2.22 Å; nearest metal In at 3.18 Å", "moved_from_there_Å": 0.12, "spin_in_s,_p_and_d": {"r²SCAN": "0.019 0.013 0.006", "LAK": "0.018 0.012 0.006", "HSE06": "0.021 0.014 0.006"}, "isotropic_coupling_MHz": {"r²SCAN": 589, "LAK": 496, "HSE06": 584}, "principal_values_MHz": {"r²SCAN": [569, 571, 627], "LAK": [475, 477, 538], "HSE06": [562, 564, 625]}}, {"nucleus": "¹¹⁵In of atom 21", "neighbours": "O at 2.10, 2.11, 2.12, 2.15 and 2.22 Å; nearest metal In at 3.16 Å", "from_the_defect_Å": 2.55, "in_the_perfect_film": "O at 2.12, 2.12, 2.13, 2.25, 2.29 and 2.32 Å; nearest metal In at 3.17 Å", "moved_from_there_Å": 0.24, "spin_in_s,_p_and_d": {"r²SCAN": "0.008 0.006 0.005", "LAK": "0.006 0.005 0.005", "HSE06": "0.009 0.007 0.004"}, "isotropic_coupling_MHz": {"r²SCAN": 237, "LAK": 166, "HSE06": 251}, "principal_values_MHz": {"r²SCAN": [226, 226, 258], "LAK": [154, 155, 188], "HSE06": [238, 239, 275]}}, {"nucleus": "¹¹⁵In of atom 46", "neighbours": "O at 2.03, 2.09, 2.10, 2.15 and 2.24 Å; nearest metal In at 3.21 Å", "from_the_defect_Å": 5.12, "in_the_perfect_film": "O at 2.03, 2.08, 2.11, 2.18 and 2.24 Å; nearest metal In at 3.19 Å", "moved_from_there_Å": 0.09, "spin_in_s,_p_and_d": {"r²SCAN": "0.004 0.002 0.001", "LAK": "0.003 0.002 0.001", "HSE06": "0.004 0.002 0.001"}, "isotropic_coupling_MHz": {"r²SCAN": 114, "LAK": 92, "HSE06": 106}, "principal_values_MHz": {"r²SCAN": [111, 112, 118], "LAK": [90, 90, 98], "HSE06": [103, 103, 111]}}], "ESR_pattern's_standard_deviation_mT": {"whole": {"r²SCAN": 220.1, "LAK": 212.9, "HSE06": 232.4}, "without_the_nucleus_that_adds_most": {"r²SCAN": 68.4, "LAK": 56.0, "HSE06": 67.7}}, "run_times": ["r²SCAN single point with spin, and hyperfine couplings, in VASP (179 atoms): 2,155 s on 16 vCPUs (AMD EPYC).", "LAK single point with spin, and hyperfine couplings, in VASP (179 atoms): 2,790 s on 16 vCPUs (AMD EPYC).", "HSE06 single point with spin, and hyperfine couplings, in VASP (179 atoms): 3,850 s on 32 vCPUs (Intel Xeon)."]}